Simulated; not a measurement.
{"formula": "Mg4NiIr", "space_group": "P4/mmm", "property": "orbital make-up of the electronic states", "method": {"name": "r²SCAN, with Löwdin's projections of the states", "program": "our DFT code", "known_error": "In our tests on 61 crystals, our DFT code and VASP agreed within 0.05 eV on a centre and 1 point on a share nine times in ten, but another choice of orbitals often changes a share by 10 to 60% of itself, and typically moves a centre by 0.1 eV, or by 0.3 for an early metal's d and 0.7 for a metal's p."}, "notes": ["Our DFT code projects the states on free atoms' orbitals, made orthogonal by Löwdin's method, and our own script averages over energy, so counts and shares are approximate.", "A shell's centre is the mean energy of the middle 80% of its filled states, over all its element's atoms, and its marks are the means around their 10% and 90% points. Its count includes its share of the bonds, so a formally empty shell has one too.", "Energies are from the Fermi level, and states are counted down to −12 eV. A shell may have gaps between its marks, so its centre is a mean and needn't be a level. Weight in a distant band can pull a mark far out, and the centre too.", "Densities of states are of both spins, and are converged to about 5%, except beside narrow peaks and in dips. Those at the Fermi level are averaged over about 0.1 eV, so beside a steep edge they take in its tail.", "These states are calculated without spin–orbit coupling, which would split Ir 5d."], "caution": "Some of these results are doubtful; see the notes after them.", "structure": {"cell": {"a": 3.145, "c": 10.104}, "sites": [["Mg", "2g", 0, 0, 0.3565], ["Mg", "2h", 0.5, 0.5, 0.143], ["Ni", "1a", 0, 0, 0], ["Ir", "1d", 0.5, 0.5, 0.5]], "relaxed_in": "r²SCAN", "starting_structure": "a calculated one from the Alexandria database"}, "values": {"filled_shells": {"Ni 3d": {"electrons_per_atom": 9.1, "centre_eV": -1.74, "lower_mark_eV": -2.6, "upper_mark_eV": -1.1}, "Ir 5d": {"electrons_per_atom": 8.7, "centre_eV": -2.22, "lower_mark_eV": -3.8, "upper_mark_eV": -0.9}}, "states_at_the_fermi_level_per_eV_per_atom": 0.36, "mean_states_per_eV_per_atom_in_ranges_from_the_fermi_level": {"−1.5 to 0 eV": 0.86, "−0.3 to 0 eV": 0.34, "0 to 0.3 eV": 0.37, "0 to 1.5 eV": 0.3}, "shares_at_the_fermi_level_percent": {"Ni 3d": 28, "Ir 5d": 12, "the rest": 60}, "states_at_the_fermi_level_per_eV_per_atom_of_its_element": {"Ni 3d": 0.61, "Ir 5d": 0.26}}, "ground_state": {"method": "r²SCAN", "program": "our DFT code", "energy_above_hull_meV_per_atom": 74, "magnetic_order": "antiferromagnetic", "kind_of_order_is_decided_in_this_method": false}, "notes_on_the_results": {"notes": ["Within 1.5 eV of the Fermi level the density of states, per eV and atom and averaged over about 0.1 eV, is highest (2.01) at −1.45 eV. It stays above half of that from −2.28 to −1.02 eV, which reaches beyond those 1.5 eV. Within 1.5 eV of the Fermi level it is lowest (0.24) at +1.00 eV.", "The rest of the states lies in shells that aren't named, such as most elements' outer s, or in no orbital, as between the atoms. At the Fermi level it is so large that the named shells are a poor description. Most metals' empty p shells aren't projected on, so their neighbours' counts and shares take in part of that weight.", "The remaining notes are on the crystal's structure and ground state.", "The magnetic order is undecided, since the lowest states are too close to rank with confidence. DFT often gives a metal weak moments that the real one lacks, so this one's may not be real."]}, "run_times": {"this_property": ["Our DFT code, r²SCAN single point with density of states, 3 runs (12 atoms, 1,764-point k-mesh for the density of states, spin-polarised): from 25 s (363 k-points) to 81 s (867 k-points) on 16 vCPUs, summing to 2.2 min."]}}